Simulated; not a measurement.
{"formula": "PdTe2Se4", "space_group": "Cmmm", "property": "Bader charges", "method": {"name": "r²SCAN+rVV10, with Bader's analysis of the density", "program": "our DFT code", "known_error": "In our tests on over 100 crystals, our DFT code's and VASP's mean charges of an element differed by 0.01 e in the median, and by about 0.3 e at most, in perchlorates, where our DFT code's match a calculation with all the electrons."}, "notes": ["A Bader charge is not an oxidation state: in a salt it's usually smaller, and in an alloy it also counts how the atoms share the space.", "Our own script averages the atoms' charges, and gives any maximum of the density on a bond between two like atoms of a non-metal or metalloid to those atoms.", "Electrons between the atoms, as in an electride, count as an atom's unless the density has a maximum there.", "The values leave out spin–orbit coupling."], "structure": {"cell": {"a": 8.696, "b": 11.181, "c": 3.879}, "sites": [["Pd", "2a", 0, 0, 0], ["Te", "4f", 0.25, 0.25, 0.5], ["Se", "4h", 0.1993, 0, 0.5], ["Se", "4i", 0, 0.2329, 0]], "relaxed_in": "r²SCAN+rVV10", "starting_structure": "a calculated one from the Alexandria database"}, "values": {"mean_charges_e": {"Pd": 0.31, "Te": 0.44, "Se": -0.3}, "mean_basin_volumes_Å3": {"Pd": 16.6, "Te": 27.3, "Se": 28.1}}, "ground_state": {"method": "r²SCAN+rVV10", "program": "our DFT code", "energy_above_hull_meV_per_atom": 112, "magnetic_order": "none"}, "notes_on_the_results": {"notes": ["The basins leave out 3% of the cell, where the density is under 0.001 electrons per bohr³."]}, "run_times": {"this_property": ["Our DFT code, r²SCAN+rVV10 single point with Bader charges (7 atoms, 504 k-points): 19 s on 4 vCPUs (AMD EPYC)."]}}